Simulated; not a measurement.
{"material": "amorphous Ge₁₈Se₈₂", "family": "infrared chalcogenide glasses", "design": {"base": "Se", "second": "Ge", "second_percent": 18, "third": null, "third_percent": 0, "fourth": null, "fourth_percent": 0}, "nominal_atomic_percent": {"Ge": 18.0, "Se": 82.0}, "method": "A learned potential (a NEP) cooled 6 melts of about 100 atoms (starting temperature 1200 K) at 0.7 K/ps, under 0.3 GPa, and another, PET-MAD, annealed them. r²SCAN+rVV10 then relaxed each glass's atoms and volume at 0 K. The melts were cooled under a load, which was chosen to bring six trial glasses near their measured densities. So fast a quench leaves more disorder than a real glass has, and the composition may really crystallise or unmix. The cells were relaxed in r²SCAN+rVV10 at one k-point, without spin, first by VASP and then more tightly by our DFT code, which moved a cell's atoms by up to 2.14 Å. The density, the neighbours, the spectrum and HSE06's levels are our DFT code's, of the cells as it left them. The moduli, the formation energy and any dielectric constant are VASP's, of the cells as VASP had left them. A cell counts as relaxed if no force is over 0.15 eV/Å. A learned potential proposes how the ions follow a strain or a field, and directions in which it slides are pinned. That can leave one cell's modulus a fifth too high. The moduli are Voigt's averages, an upper bound. Neighbours are counted within 0.4 Å of the sum of their covalent radii but not across four-membered rings, and their means are over the atoms. The mean bond length averages each kind of bond's median. The formation energy is from the elements' crystals and molecules, whose runs had their own cutoff and k-meshes, with no correction. The electrons' responses are plain r²SCAN's. The spectrum is our DFT code's, of independent electrons on a 2×2×2 mesh, with the empty bands raised by HSE06's shift. Tauc's line is fitted where α is 100,000 to 400,000 per cm. The index is at 1550 nm, from that spectrum alone. The index leaves out the defects' absorption, below the Tauc gap or under 0.25 eV in r²SCAN. From that cut up to the foot of the range of Tauc's fit, or to 0.2 eV above the cut if that is higher, ε₂ is capped by a curve of Tauc's form, (1 − cut/E)², which is scaled to meet the spectrum there, so that ε₂ falls to zero with no step. That shape is a choice. The index's standard error holds the cut and the cap still. A nearly gapless cell's index can be a fifth from the others'. In plain r²SCAN the mean gap of the cells is 1.30 eV at Γ, but 1.23 eV on the spectrum's mesh, so a gap at Γ can overstate a cell's band gap.", "check_against_measurements": {"summary": "Against measurements on chalcogenide films and glasses, this method's mean error, and its root-mean-square error in a change, were: density 3% low and 4% (32 cases, and 1 with no value); Young's modulus 14% low and 20% (32 cases); index 7% high and 11% (18 cases); dielectric constant κ 4% high and 24% (8 cases, and 2 with no value); Tauc gap 22% low and 29% (27 cases). Over amorphous materials of all sorts, they were 1% high and 2% for 50 bond lengths, and 1% high and 13% for 53 coordination numbers. Between like materials the Tauc gap did no better than predicting no change. There were too few cases to judge dielectric constant κ. No formation energy or thermal conductivity was compared. The check didn't have the cap on the spectrum, or our DFT code's relaxation, spectra and levels, so the errors with those are untested.", "properties": {"density": {"bar": "met", "least_change_taken_as_resolved": "10%"}, "Young's modulus": {"bar": "missed, with an error in a change of 20%, against a bar of 13% and 44% for predicting no change", "least_change_taken_as_resolved": "22%"}, "refractive index": {"bar": "missed, with an error in a change of 11%, against a bar of 3.5% and 22% for predicting no change", "least_change_taken_as_resolved": "13%"}, "mean bond length": {"bar": "missed, with an error in a change of 2.7% among films, against a bar of 2% and 22% for predicting no change", "least_change_taken_as_resolved": "4%"}, "mean coordination number": {"bar": "missed, with an error in a change of 13% (15% among films), against a bar of 10% and 69% for predicting no change", "least_change_taken_as_resolved": "17%"}}, "failed": {"Tauc gap, between like materials": "an error in a change of 29%, against a bar of 9% and 24% for predicting no change"}}, "density_g_per_cm3": {"mean": 4.2, "standard_error": 0.015, "cells": 6}, "youngs_modulus_gpa": null, "refractive_index": {"mean": 2.514, "standard_error": 0.01, "cells": 6}, "static_dielectric_constant": {"mean": 7.647, "standard_error": 0.079, "cells": 3}, "tauc_gap_ev": {"mean": 1.667, "standard_error": 0.035, "cells": 6}, "mean_coordination": {"mean": 2.367, "standard_error": 0.004, "cells": 6}, "mean_bond_length_angstrom": {"mean": 2.371, "standard_error": 0.001, "cells": 6}, "formation_energy_ev_per_atom": {"mean": -0.075, "standard_error": 0.003, "cells": 6}, "reuss_lower_bound_on_youngs_modulus_gpa": null, "neighbours": {"Ge": {"Se": {"number": 4.0, "median_distance_angstrom": 2.381}}, "Se": {"Ge": {"number": 0.878, "median_distance_angstrom": 2.381}, "Se": {"number": 1.13, "median_distance_angstrom": 2.355}}}, "spectrum": {"note": "Near and below the gap it includes the defect states that so fast a quench leaves. There one cell's transition can dominate, and so coarse a mesh can exaggerate it.", "photon_energy_ev": [0.7, 1.2, 1.7, 2.2, 2.7, 3.2, 3.7, 4.2, 4.7], "epsilon_2": [0.0, 0.0, 0.035, 1.269, 3.873, 5.784, 6.748, 6.409, 5.801]}, "each_cells_hse06_gap_between_levels_at_gamma_ev": [1.957, 2.039, 1.937, 1.804, 1.996, 1.456], "hse06_shift_of_the_spectrum_ev": 0.602, "each_cells_refractive_index": [2.493, 2.503, 2.484, 2.528, 2.543, 2.532], "notes_on_the_results": {"why_null": "Values of youngs_modulus_gpa and reuss_lower_bound_on_youngs_modulus_gpa that aren't known to be sound are left out.", "remarks": ["Cell 4 gave no response to a field. As VASP had left it, its gap in r²SCAN is under 0.25 eV, which is too narrow for a finite field.", "Cell 6 gave no elastic constants. They came out unstable, which this method's noise can cause.", "HSE06's highest filled and lowest empty levels at Γ may be a defect's.", "HSE06's shift is how much further apart it puts the six levels on each side of the gap, on average, than r²SCAN does.", "Tauc's line is fitted to the cells' mean r²SCAN spectrum of independent electrons, raised by HSE06's shift, where α is 100,000 to 400,000 cm⁻¹.", "The cells that have a spectrum have a mean density of 4.200 g/cm³.", "The index depends on the place and the shape of its cut. With a linear ramp from 0.2 eV below the cut to 0.2 eV above it, in place of the cap, it would be 2.514."]}, "run_times": ["melt and quench on a learned NEP in LAMMPS, and an anneal on PET-MAD-S 1.6, 6 runs (100 atoms): 1,032 to 1,072 s each on 4 vCPUs (AMD EPYC).", "r²SCAN+rVV10 relaxation in our DFT code, 6 runs (100 atoms): 120 to 897 s each on 8 vCPUs (AMD EPYC, Intel Xeon).", "r²SCAN optical spectrum and HSE06 levels in our DFT code, 6 runs (100 atoms): 150 to 493 s each on 16 vCPUs (AMD EPYC)."]}